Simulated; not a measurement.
{"material": "amorphous Si₅₃Ca₄₇ oxynitride with 37% N", "family": "silicate glasses and oxynitrides", "design": {"base": "Si", "second": "Ca", "second_percent": 47, "third": null, "third_percent": 0, "fourth": null, "fourth_percent": 0, "nitrogen": 37}, "nominal_atomic_percent": {"Ca": 20.51, "N": 20.85, "O": 35.5, "Si": 23.13}, "method": "One cell of this glass, which learned potentials quenched from the melt and DFT then relaxed. One cell's values scatter about the glass's. Springs kept the hot anions from pairing. So fast a quench leaves more disorder than a real glass has, and the composition may really crystallise or unmix. VASP then calculated the cells in r²SCAN+rVV10 at one k-point, without spin. A cell counts as relaxed if no force is over 0.15 eV/Å. A learned potential proposes how the ions follow a strain or a field, and directions in which it slides are pinned. That can leave one cell's modulus a fifth too high. The moduli are Voigt's averages, an upper bound. Neighbours are counted within 1.32 times the cation's usual distance to its three nearest anions, and their means are over the cations. The mean bond length averages each kind of bond's median. The formation energy is from the elements' crystals and molecules, whose runs had their own cutoff and k-meshes, with no correction. The electrons' responses are plain r²SCAN's. The spectrum is of independent electrons on a finer mesh, with the empty bands raised by HSE06's shift. Tauc's line is fitted where α is 30,000 to 200,000 per cm, and no gap is given where it ends well below the cells' lowest transitions. The index is at 633 nm, from ε∞ in a finite field, with that spectrum's dispersion.", "check_against_measurements": {"summary": "Against measurements on dense films and bulk glasses of oxides and oxynitrides, this method's mean error, and its root-mean-square error in a change, were: density 1% low and 5% (45 cases); Young's modulus 18% low and 21% (29 cases); index 1% high and 3% (34 cases); dielectric constant κ 3% low and 37% (76 cases); Tauc gap 13% low and 23% (31 cases, and 1 with no value). Over amorphous materials of all sorts, they were 1% high and 2% for 50 bond lengths, and 1% high and 13% for 53 coordination numbers. No formation energy or thermal conductivity was compared.", "properties": {"density": {"bar": "met", "least_change_taken_as_resolved": "12%"}, "Young's modulus": {"bar": "missed, with an error in a change of 21% (23% among films), against a bar of 11% and 64% for predicting no change", "least_change_taken_as_resolved": "26%"}, "refractive index": {"bar": "missed, with an error in a change of 4.1% among films, against a bar of 3.5% and 19% for predicting no change", "least_change_taken_as_resolved": "7%"}, "dielectric constant κ": {"bar": "missed, with an error in a change of 37% (45% among films), against a bar of 15% and 90% for predicting no change", "least_change_taken_as_resolved": "57%"}, "Tauc gap": {"bar": "missed, with an error in a change of 23%, against a bar of 9% and 39% for predicting no change", "least_change_taken_as_resolved": "26%"}, "mean bond length": {"bar": "missed, with an error in a change of 2.7% among films, against a bar of 2% and 22% for predicting no change", "least_change_taken_as_resolved": "4%"}, "mean coordination number": {"bar": "missed, with an error in a change of 13% (15% among films), against a bar of 10% and 69% for predicting no change", "least_change_taken_as_resolved": "17%"}}}, "atoms_in_the_cell": {"Ca": 20, "N": 20, "O": 34, "Si": 22}, "density_g_per_cm3": 2.922, "youngs_modulus_gpa": 96.776, "mean_coordination": 4.833, "mean_bond_length_angstrom": 2.093, "formation_energy_ev_per_atom": -2.497, "static_dielectric_constant": 11.172, "refractive_index": 1.813, "tauc_gap_ev": 4.556, "bulk_modulus_gpa": 67.985, "shear_modulus_gpa": 38.319, "electronic_dielectric_constant": 3.201, "hse06_gap_between_levels_at_gamma_ev": 4.023, "failures": [], "structure_from_the_learned_potential": {"cubic_cell_side_angstrom": 10.863, "positions_angstrom": {"Ca": [[5.13, 7.77, 2.156], [3.943, 2.145, 5.089], [1.492, 8.279, 8.436], [8.882, 9.477, 7.484], [5.328, 0.856, 1.595], [10.717, 1.912, 4.953], [1.285, 4.095, 7.357], [1.802, 5.449, 3.295], [7.338, 5.419, 10.809], [3.368, 5.733, 9.643], [5.886, 9.67, 5.045], [2.276, 9.813, 0.618], [7.034, 3.931, 3.143], [0.882, 0.853, 8.091], [8.542, 1.05, 1.254], [7.85, 4.233, 6.364], [8.868, 2.467, 8.771], [0.248, 4.121, 10.821], [6.097, 6.746, 7.729], [10.669, 9.655, 3.337]], "N": [[5.173, 4.276, 9.24], [7.466, 0.44, 5.564], [9.961, 2.196, 10.67], [4.929, 10.523, 9.401], [10.637, 10.548, 0.812], [3.712, 1.958, 8.337], [6.628, 2.041, 10.484], [6.98, 10.367, 0.326], [7.499, 0.352, 8.365], [3.304, 1.108, 2.852], [0.693, 8.174, 10.68], [7.449, 7.804, 3.6], [10.151, 7.188, 7.703], [0.75, 6.037, 5.417], [1.785, 1.075, 10.302], [6.351, 2.659, 7.163], [5.607, 4.199, 1.173], [3.916, 4.002, 6.576], [2.678, 10.307, 7.607], [4.766, 4.156, 3.874]], "O": [[7.272, 7.631, 0.989], [6.442, 8.223, 9.59], [1.758, 2.918, 4.174], [9.7, 8.268, 5.255], [4.061, 2.329, 0.094], [2.158, 3.761, 9.62], [3.427, 10.319, 5.014], [8.484, 2.865, 4.64], [6.955, 1.575, 2.99], [5.162, 0.281, 6.788], [4.157, 7.802, 8.639], [9.321, 0.607, 3.547], [2.004, 8.311, 6.039], [9.759, 7.691, 1.915], [2.081, 9.461, 2.846], [2.246, 6.229, 7.659], [8.212, 5.531, 2.091], [0.842, 2.045, 1.84], [8.821, 6.106, 5.499], [0.721, 5.846, 1.371], [4.792, 9.796, 2.986], [0.854, 10.691, 5.551], [9.673, 6.214, 10.464], [7.964, 5.654, 8.562], [2.855, 3.713, 1.978], [6.052, 5.579, 5.809], [10.324, 4.576, 8.651], [7.219, 8.212, 6.295], [8.934, 8.798, 10.132], [10.592, 2.401, 7.074], [3.769, 6.054, 2.129], [3.478, 6.272, 5.174], [10.712, 9.965, 8.842], [4.188, 8.55, 0.274]], "Si": [[2.198, 9.948, 6.047], [4.866, 3.287, 7.813], [3.302, 10.373, 3.361], [0.359, 1.259, 0.384], [8.121, 7.584, 5.101], [10.268, 6.83, 6.049], [2.176, 6.672, 6.103], [6.714, 1.012, 6.981], [4.846, 8.816, 9.689], [2.202, 2.365, 2.693], [10.725, 7.004, 0.684], [10.442, 9.473, 10.379], [4.601, 4.982, 5.364], [5.426, 3.236, 10.614], [8.007, 1.323, 4.24], [6.55, 0.467, 9.791], [8.238, 7.12, 2.288], [7.448, 8.859, 10.741], [2.862, 2.283, 9.844], [9.563, 5.995, 8.754], [4.319, 4.528, 2.256], [4.059, 0.287, 8.052]]}}, "structure_relaxed_by_dft": {"cubic_cell_side_angstrom": 10.843, "positions_angstrom": {"Ca": [[5.114, 7.752, 2.143], [3.944, 2.142, 5.088], [1.506, 8.264, 8.419], [8.865, 9.459, 7.471], [5.321, 0.854, 1.584], [10.691, 1.92, 4.928], [1.288, 4.094, 7.343], [1.79, 5.421, 3.293], [7.324, 5.409, 10.781], [3.365, 5.744, 9.669], [5.874, 9.645, 5.048], [2.265, 9.794, 0.621], [7.017, 3.931, 3.151], [0.866, 0.87, 8.068], [8.525, 1.043, 1.257], [7.882, 4.213, 6.364], [8.83, 2.478, 8.771], [0.255, 4.123, 10.794], [6.076, 6.712, 7.707], [10.644, 9.643, 3.333]], "N": [[5.169, 4.28, 9.225], [7.455, 0.431, 5.561], [9.944, 2.199, 10.653], [4.916, 10.51, 9.386], [10.614, 10.52, 0.808], [3.692, 1.966, 8.31], [6.621, 2.035, 10.47], [6.97, 10.341, 0.329], [7.486, 0.344, 8.353], [3.312, 1.108, 2.844], [0.693, 8.155, 10.652], [7.427, 7.783, 3.596], [10.141, 7.185, 7.691], [0.765, 6.019, 5.41], [1.78, 1.081, 10.284], [6.346, 2.659, 7.158], [5.596, 4.2, 1.169], [3.913, 4.0, 6.556], [2.666, 10.292, 7.603], [4.734, 4.147, 3.859]], "O": [[7.262, 7.603, 0.982], [6.42, 8.196, 9.568], [1.768, 2.915, 4.174], [9.682, 8.259, 5.247], [4.065, 2.32, 0.088], [2.165, 3.772, 9.607], [3.426, 10.302, 5.011], [8.467, 2.857, 4.628], [6.919, 1.57, 2.993], [5.15, 0.291, 6.772], [4.137, 7.794, 8.606], [9.294, 0.602, 3.532], [1.987, 8.3, 6.029], [9.74, 7.691, 1.911], [2.072, 9.447, 2.846], [2.252, 6.215, 7.656], [8.208, 5.509, 2.088], [0.834, 2.005, 1.86], [8.816, 6.085, 5.484], [0.715, 5.831, 1.378], [4.788, 9.775, 2.977], [0.847, 10.685, 5.543], [9.652, 6.207, 10.451], [7.953, 5.639, 8.543], [2.841, 3.697, 1.956], [6.073, 5.536, 5.786], [10.316, 4.572, 8.64], [7.204, 8.185, 6.296], [8.913, 8.778, 10.089], [10.544, 2.413, 7.049], [3.744, 6.045, 2.109], [3.502, 6.287, 5.173], [10.699, 9.954, 8.817], [4.17, 8.516, 0.265]], "Si": [[2.19, 9.935, 6.041], [4.862, 3.294, 7.798], [3.3, 10.355, 3.358], [0.354, 1.251, 0.388], [8.104, 7.561, 5.094], [10.262, 6.817, 6.037], [2.186, 6.661, 6.096], [6.706, 1.011, 6.973], [4.831, 8.804, 9.661], [2.199, 2.356, 2.688], [10.707, 6.995, 0.689], [10.419, 9.45, 10.35], [4.601, 4.977, 5.346], [5.424, 3.237, 10.594], [7.982, 1.313, 4.235], [6.54, 0.46, 9.776], [8.224, 7.1, 2.288], [7.433, 8.833, 10.717], [2.859, 2.288, 9.826], [9.554, 5.993, 8.738], [4.302, 4.52, 2.241], [4.046, 0.295, 8.036]]}}, "run_times": ["melt and quench on the learned potential PET-MAD-S 1.6 (with VASP's single points, to correct its pressure), 6 runs (96 to 103 atoms): 5,352 to 6,478 s each on 4 vCPUs (Intel Xeon).", "r²SCAN+rVV10 relaxation in VASP, 6 runs (96 to 103 atoms): 194 to 386 s each on 16 vCPUs (AMD EPYC, Intel Xeon).", "r²SCAN response to a field in VASP, 4 runs (96 to 97 atoms): 689 to 1,609 s each on 16 vCPUs (AMD EPYC, Intel Xeon).", "r²SCAN+rVV10 force constants in VASP, 4 runs (96 to 97 atoms): 455 to 822 s each on 16 vCPUs (AMD EPYC, Intel Xeon).", "r²SCAN+rVV10 elastic constants in VASP, 6 runs (96 to 103 atoms): 521 to 778 s each on 16 vCPUs (AMD EPYC, Intel Xeon).", "HSE06 levels in VASP, 4 runs (96 to 97 atoms): 130 to 193 s each on 16 vCPUs (AMD EPYC, Intel Xeon).", "r²SCAN optical spectrum in VASP, 4 runs (96 to 97 atoms): 415 to 726 s each on 16 vCPUs (AMD EPYC, Intel Xeon)."]}